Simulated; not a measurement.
{"step": "MoHCp(CO)3* + O* → MoH(cyclo[CCHCHCHCH])(CO)3* + OH*", "abbreviations": {"Cp": "cyclopentadienyl, C5H5"}, "face": "Mo(110)", "about": "Part of a network of reactions for the thermal atomic layer deposition of Mo on itself. The slab was cut from the crystal at rev-vdW-DF2's lattice (a = 3.149 Å), and is 6.7 Å thick, with its lowest 50% of atoms held. In rev-vdW-DF2's tests of this slab with Cl, CO and an adatom, a finer k-mesh than the energies' moved an energy of adsorption by up to 0.03 eV (1.5%), a wider cell (where the site was the same) by 0.02 eV (0.8%), and more held layers by 0.02 eV (0.9%), where the percentages are of those energies' mean size. ", "method": "Plane-wave PAW DFT in our DFT code. rev-vdW-DF2 made the structures and vibrations, from starts that learned potentials proposed, and r²SCAN+rVV10, optB88-vdW and RPBE are single points on those structures. optB88-vdW is close kin to rev-vdW-DF2, so their agreement shows little, and RPBE has no dispersion, so it binds large fragments too weakly. A star marks what is adsorbed. Each fragment is alone in its cell on a clean face, where a film that grows is crowded and rough. Energies are electronic, with no zero-point energy unless they say so. The slab is Mo100, with its lowest 50 atoms held, in a cell of 1.75 nm² by 25 Å, with a dipole correction. Its k-mesh is 2×2 shifted for structures and 3×3 for energies, which are extrapolated from a Gaussian smearing of 0.2 eV. Each energy had a search for lower electronic states. rev-vdW-DF2's also tested for a magnet, and the other methods have spin only where it found one. Wavenumbers are with the slab held still, so by the reduced mass the stretch of a bond to one of its atoms is too low, by up to about half where that atom is much the lighter. Reactants and products are each at their lowest found, and apart, from runs that aren't among those timed here. For a metal complex that any cycle doses, a whole silane, H2, O2, O3 and N2O, that is only among the forms in which it lands from the gas. Atoms count as bonded within 1.22 times the sum of their covalent radii plus 0.1 Å, and hollows of different stacking aren't told apart.", "search": "The learned potential PET-MAD began 18 scans and 40 guesses with the bonds half made, and refined the lowest, which it also tried at 24 other places. Another learned potential climbed from 32 copies of the lowest tops. DFT tried 2 of the lowest paths, and a lower one may exist. Moves between sites and conformers are taken to be faster than the step. One calculator jumped between all these structures, which is the likely cause of any warning on its trajectory's energy.", "known_errors": ["Against 15 barriers of small molecules on Ru, Rh, Ir and NiAl, derived from measurements (three are those of functionals that match molecular beams, one of them RPBE), the mean absolute error was 0.41 eV (46% of the mean size) in rev-vdW-DF2, 0.50 (55%) in r²SCAN+rVV10, 0.35 (39%) in optB88-vdW and 0.16 (18%) in RPBE. On average rev-vdW-DF2 put the 7 from the gas 0.56 eV (77%) too low, the 5 splittings on the surface 0.29 eV (31%) too low and the 3 recombinations 0.28 eV (22%) too high. In rev-vdW-DF2, 29 differences between them of over 0.2 eV (0.87 on average) were 58% off, and 86% had the right sign. So rev-vdW-DF2 missed our pass mark (0.2 eV and 25%, with differences under 50% off and 85% right in sign). RPBE met it. Trends between faces are barely tested. No measured case had a halogen, a precursor or a large ligand, or was on Mo or a silicide.", "In all 26 whole reactions that were checked against tabulated enthalpies (of metal halides, carbonyls and RuO₄), all four methods put the way from the gaseous precursor to the film too far uphill, by a mean 1.6 to 1.9 eV a molecule (47% to 57% of the mean size). Their spread doesn't show this error, and how it's shared among the steps is unknown.", "A random 162 steps were searched again on PET-MAD alone, about three times as hard and from another seed. In rev-vdW-DF2 its top was over 0.1 eV lower (about 14% of a typical barrier) in 24, and that much higher in 11. Only 10 of the lower ones were converged saddles that lead to the products, and those were at most 0.5 eV lower.", "As a test of the program alone, VASP made r²SCAN+rVV10 single points on the same structures for 1099 steps of smaller fragments without spin. Its barriers differed from our DFT code's by a mean 0.004 eV (0.6% of their mean size), and by at most 0.03."], "outcome": "The top is a saddle that was converged on DFT's forces, with a negative curvature along its mode. DFT relaxations from its two sides gave the structures before and after it. Those could stop at 0.05 eV/Å, so either may be a shelf and no true minimum.", "top_above_the_reactants_eV": {"rev-vdW-DF2": 3.01, "r²SCAN+rVV10": 3.17, "optB88-vdW": 3.06, "RPBE": 3.11, "range": "0.16 eV, 5% of their mean size (0.16 eV without RPBE)"}, "reaction_energy_eV": {"rev-vdW-DF2": 1.08, "r²SCAN+rVV10": 1.07, "optB88-vdW": 1.17, "RPBE": 1.31, "range": "0.24 eV, 21% of their mean size (0.10 eV without RPBE)", "signs": "agree"}, "rates": {"about": "By transition-state theory, at kT/h over the highest in free energy of the top and the two sides, with no tunnelling, diffusion or count of equivalent paths. Where two fragments meet, a constant is per site, and is to be multiplied by both coverages. The adsorbate's atoms vibrate harmonically on a rigid slab, with imaginary modes and those under 50 cm⁻¹ raised to that, which understates the entropy of what is loosely bound.", "°C": [200, 300, 400], "forward": {"rev-vdW-DF2_zero_point_change_to_the_top_eV": -0.18, "rev-vdW-DF2_prefactor_over_the_top_at_300_°C_per_s": "4.2e+13", "log10_rate_constant_per_s": {"rev-vdW-DF2": [-16.6, -11.2, -7.5], "r²SCAN+rVV10": [-18.3, -12.7, -8.7], "optB88-vdW": [-17.1, -11.7, -7.8], "RPBE": [-17.7, -12.2, -8.3], "range": [1.7, 1.5, 1.2], "range_without_RPBE": [1.7, 1.5, 1.2]}}, "backward": {"rev-vdW-DF2_zero_point_change_to_the_top_eV": -0.04, "rev-vdW-DF2_prefactor_over_the_top_at_300_°C_per_s": "4.2e+12", "log10_rate_constant_per_s": {"rev-vdW-DF2": [-7.4, -3.9, -1.5], "r²SCAN+rVV10": [-9.2, -5.4, -2.8], "optB88-vdW": [-7.0, -3.6, -1.2], "RPBE": [-6.1, -2.9, -0.6], "range": [3.1, 2.5, 2.2], "range_without_RPBE": [2.2, 1.8, 1.6]}}}, "in_rev-vdW-DF2": {"apart": {"MoHCp(CO)3*": "Mo to 3 Mo; C to 3 Mo (×2); O to 2 Mo (×2); C to 2 Mo; O to 1 Mo; H to 1 Mo", "O*": "O to 3 Mo", "MoH(cyclo[CCHCHCHCH])(CO)3*": "Mo to 4 Mo; C to 2 Mo (×2); C to 1 Mo (×3); C to 3 Mo (×2); O to 2 Mo; O to 1 Mo; H to 2 Mo", "OH*": "O to 3 Mo"}, "along_the_path": {"before": {"eV_against_the_top_on_the_structures_mesh": -1.02, "parting_C2–H3_Å": 1.16, "forming_H3–O19_Å": 2.47, "bonded": "Mo to 3 Mo; C to 2 Mo; H to 1 Mo (×2); C to 1 Mo; C to 3 Mo (×2); O to 2 Mo; O to 1 Mo; O to 3 Mo"}, "top": {"eV_against_the_top_on_the_structures_mesh": 0.0, "parting_C2–H3_Å": 1.48, "forming_H3–O19_Å": 1.28, "bonded": "Mo to 3 Mo; C to 2 Mo; H to 1 Mo; C to 1 Mo; C to 3 Mo (×2); O to 2 Mo; O to 1 Mo; O to 3 Mo"}, "after": {"eV_against_the_top_on_the_structures_mesh": -0.82, "parting_C2–H3_Å": 2.97, "forming_H3–O19_Å": 0.97, "bonded": "Mo to 3 Mo; C to 2 Mo; C to 1 Mo; C to 3 Mo (×2); O to 2 Mo; O to 1 Mo; O to 3 Mo"}}, "at_the_top": {"bonds_to_the_slab_Å": {"Mo1–Mo(s)": [2.85, 2.95, 2.95], "C2–Mo(s)": [2.29, 2.41], "H3–Mo(s)": [1.98], "C10–Mo(s)": [2.65], "C14–Mo(s)": [2.06, 2.31, 2.39], "O15–Mo(s)": [2.14, 2.26], "C16–Mo(s)": [2.16, 2.36, 2.54], "O17–Mo(s)": [2.12], "O19–Mo(s)": [2.08, 2.12, 2.27]}, "own_bonds_Å": {"Mo1–C4": 2.52, "C2–C4": 1.47, "Mo1–C6": 2.34, "C4–C6": 1.42, "Mo1–C8": 2.38, "C6–C8": 1.43, "Mo1–C10": 2.6, "C2–C10": 1.48, "C8–C10": 1.41, "Mo1–C12": 1.98, "C12–O13": 1.15, "Mo1–C14": 2.14, "C14–O15": 1.36, "Mo1–C16": 2.1, "C16–O17": 1.28, "Mo1–H18": 1.73}, "bader_charge_e": -3.05, "bader_charges_e": {"Mo1": 1.17, "C2": -0.49, "C4": -0.1, "C6": -0.13, "C8": -0.11, "C10": -0.2, "C12": 0.92, "O13": -1.1, "C14": -0.24, "O15": -1.08, "C16": 0.07, "O17": -1.1, "O19": -1.1}, "work_function_eV": {"clean": 4.84, "with_it": 4.45}, "d_band_centre_of_the_bonded_atoms_when_clean_eV": -0.2, "largest_move_of_a_slab_atom_Å": 0.14, "wavenumbers_cm-1": "1484i 60 63 77 95 108 127 162 175 200 223 238 260 284 287 293 336 348 368 384 396 435 448 462 475 483 521 543 571 581 590 714 791 806 812 821 875 902 964 992 1037 1043 1056 1083 1111 1246 1279 1312 1370 1379 1401 1741 1997 2798 3111 3138 3155", "structure_Å": "Mo1 0.00 0.00 2.40; C2 2.73 0.64 1.99; H3 3.86 1.60 1.91; C4 1.98 1.46 2.95; H5 1.90 2.55 2.89; C6 1.53 0.68 4.04; H7 1.10 1.07 4.96; C8 1.84 -0.69 3.76; H9 1.67 -1.54 4.41; C10 2.49 -0.73 2.50; H11 3.02 -1.65 2.17; C12 -1.43 0.73 3.56; O13 -2.28 1.13 4.23; C14 -0.45 1.85 1.41; O15 -0.78 3.12 1.76; C16 -1.66 -1.08 1.71; O17 -2.77 -1.53 2.15; H18 -0.54 -1.10 3.62; O19 4.36 2.64 1.38; Mo(s) -0.44 -1.73 0.05; Mo(s) -1.50 0.79 -0.01; Mo(s) 1.32 0.97 0.07; Mo(s) 4.02 0.80 0.10; Mo(s) 2.27 -1.71 0.05; Mo(s) 0.45 3.47 0.04; Mo(s) -2.30 3.48 0.13; Mo(s) -3.26 -1.71 0.10; Mo(s) 3.09 3.53 0.00; Mo(s) 5.86 3.37 0.08"}}, "notes": ["Whatever has over nine atoms other than H is in a wider cell than the rest. Each energy is taken against its own cell's clean slab."], "doubts": ["Some of these results are doubtful; see the notes after them."], "notes_on_the_results": {"doubts": ["MoH(cyclo[CCHCHCHCH])(CO)3* has a ring that lies on the slab, and holds its Mo by only one carbon, so it's well on the way to splitting."]}, "run_times": ["a search for a fragment's poses with the learned potential PET-MAD (118 atoms): 1,747 s on 16 vCPUs (AMD EPYC).", "a search for a step's saddles with the learned potential PET-MAD (119 atoms): 2,111 s on 16 vCPUs (AMD EPYC).", "rev-vdW-DF2 search for a saddle and its ends in our DFT code, with the learned potential PET-MAD choosing the steps, 2 runs (119 atoms): 1,884 to 8,807 s each on 16 vCPUs (Intel Xeon).", "rev-vdW-DF2 relaxation of a slab in our DFT code (100 atoms): 112 s on 16 vCPUs (AMD EPYC).", "rev-vdW-DF2 single point on a slab in our DFT code, with a search for lower electronic states, 3 runs (100 to 119 atoms): 64 to 1,292 s each on 16 vCPUs (AMD EPYC, Intel Xeon).", "r²SCAN+rVV10 single point on a slab in our DFT code, with a search for lower electronic states, 2 runs (100 to 119 atoms): 253 to 632 s each on 16 vCPUs (AMD EPYC, Intel Xeon).", "optB88-vdW single point on a slab in our DFT code, with a search for lower electronic states, 2 runs (100 to 119 atoms): 78 to 147 s each on 16 vCPUs (AMD EPYC).", "RPBE single point on a slab in our DFT code, with a search for lower electronic states, 2 runs (100 to 119 atoms): 63 to 91 s each on 16 vCPUs (AMD EPYC).", "searches for saddles and their ends with a learned potential, and not DFT (119 atoms): 9 s on one shared H100.", "rev-vdW-DF2 force constants of an adsorbate by finite differences in our DFT code, 4 runs (119 atoms): 836 to 2,350 s each on 16 vCPUs (AMD EPYC, Intel Xeon)."]}